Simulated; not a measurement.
{"formula": "Rb2CuVS4", "space_group": "Fddd", "property": "the band gap in LAK, TASK, mTASK or HLE17, semilocal stand-ins for a hybrid", "method": {"name": "a meta-GGA made for gaps, starting from the crystal as relaxed in r²SCAN+rVV10", "program": "VASP 6.6.1", "settings": {"functional": "HLE17"}, "run_in": "HLE17", "in_general": "Each meta-GGA is self-consistent on the ground state's structure and magnetic order, without spin–orbit coupling. In our tests against measured gaps, mean errors for s–p semiconductors and wide-gap insulators were: TASK +0.1 and −0.5 eV, mTASK +0.4 and +0.5, LAK −0.2 and −2.4, HLE17 −0.3 and −1.7, and r²SCAN −0.6 and −2.5. All were low for oxides with empty d shells, and TASK averaged −0.7 in oxides and fluorides. VASP gives the levels, and our own scripts find the band edges. Any check in GPAW calls Libxc through a wrapper of our own for LAK and HLE17, and makes some of its PAW files afresh.", "caveats": ["HLE17's authors scaled its exchange and correlation empirically, partly to match semiconductors' measured band gaps, and this crystal may have been among those used."]}, "values": {"band_gap_in_HLE17_in_eV": 1.44, "excess_of_the_least_direct_gap_over_the_band_gap_in_HLE17_in_eV": 0.2}, "structure": {"origin_choice": 2, "cell": {"a": 5.405, "b": 13.221, "c": 23.186}, "sites": [["Rb", "16g", 0.125, 0.125, 0.4462], ["Cu", "8a", 0.125, 0.125, 0.125], ["V", "8b", 0.125, 0.125, 0.625], ["S", "32h", 0.1073, 0.2801, 0.9286]], "relaxed_in": "r²SCAN+rVV10", "starting_structure": "a measured one from the Crystallography Open Database"}, "notes_on_the_results": {"notes": ["Band gap in HLE17, by VASP, on the structure that r²SCAN+rVV10 gave: 1.44 eV, indirect, from a point near k = (0.5, 0, 0.17) to Γ. The least direct gap is 1.64 eV, at a point near k = (0.47, 0, 0). Here k is in the reciprocal axes of the conventional cell.", "Band gap in r²SCAN+rVV10 itself, by our DFT code in the ground state: 1.45 eV, indirect, from a point near k = (0.51, 0, 0.26) to a point near k = (0, 0, 0.5)."]}, "run_times": {"this_calculation": ["VASP, HLE17 ground state and band-edge search (16 atoms, 20 k-points): 13 min on 16 vCPUs (AMD EPYC)."]}}